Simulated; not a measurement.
{"formula": "TlCu3Te3", "space_group": "R-3", "property": "optical response and colour of a metal", "method": {"name": "r²SCAN+rVV10", "program": "dft", "known_error": "In our tests on 21 metals, its reflectance near 633 nm missed the measured one by 4 percentage points in the median, but by 19 to 28 in copper, TiN and AuAl₂, and in an earlier test by 38 in VN."}, "notes": ["The spectrum is that of independent particles, without local fields or spin–orbit coupling. The free electrons' damping isn't calculated, but taken as 0.1 eV. The transitions between bands are smeared by 0.1 eV, and their lifetimes, which would smooth peaks and dips, are left out.", "A reflectance is a flat surface's at normal incidence, and the colour is that of its mirror reflection in daylight. They and ε are means over polarisations. The film is free-standing and has that mean ε, and the sunlight is AM1.5G. The sphere is far smaller than the wavelength, and a value for a range is a mean over photon energy. The dip is the lowest clear local minimum from 390 to 750 nm, and its place is only rough.", "r²SCAN+rVV10 puts the filled d bands of Cu too high, so any transitions from them begin too low, in a true metal by some tenths of an eV.", "The lowest plasmon is taken as the first energy at which ε₁ rises through zero with an ε₂ under 2, or under 5 if that zero is sharp. The strongest peak of energy loss can lie far higher. Over 8 eV ε₁ often grazes zero, so the plasmon can be many eV wide, and another zero could have counted. Its energy hasn't been tested against measurement."], "structure": {"cell": {"a": 7.067, "c": 24.858}, "sites": [["Tl", "6c", 0, 0, 0.164], ["Cu", "18f", 0.0067, 0.3256, 0.9701], ["Te", "18f", 0.0069, 0.3456, 0.0735]], "relaxed_in": "r²SCAN+rVV10", "starting_structure": "a calculated one from the Alexandria database"}, "values": {"unscreened_plasma_energy_of_free_electrons_eV": 2.79, "least_unscreened_plasma_energy_over_polarisations_eV": 1.8, "polarisation_of_plasmon_and_onset": "across c", "lowest_plasmon_eV": 13.17, "interband_onset_eV": null, "reflectance_percent": {"450 nm": 30, "550 nm": 19, "633 nm": 23, "650 nm": 24}, "permittivity_at_633_nm": {"ε1": 2.7, "ε2": 3.1}, "dip_in_reflectance": {"wavelength_nm": 550, "reflectance_percent": 19}, "interband_ε2": {"0.5 eV": 51, "0.75 eV": 28, "1 eV": 14, "1.25 eV": 8.0, "1.5 eV": 4.7, "2 eV": 3.0, "3 eV": 8.6, "5 eV": 9.2}, "colour_CIELAB": {"L*": 53, "a*": 8, "b*": -13, "C*": 16}, "sunlight_absorbed_by_an_opaque_piece_percent": 56, "daylight_through_a_10_nm_film_percent": 68, "width_of_hyperbolic_range_eV": 0.0, "absorption_of_a_small_sphere_in_water_um2_per_um3": {"400 to 700 nm": 13, "700 to 1350 nm": 17}, "mean_interband_ε2_from_800_to_2500_nm": 18}, "ground_state": {"method": "r²SCAN+rVV10", "program": "dft", "energy_above_hull_meV_per_atom": 41, "magnetic_order": "none"}, "notes_on_the_results": {"notes": ["The free electrons' plasma energy is 2.79 eV (3.2 across c and 1.8 along c). The plasmon is given for light polarised across c, where the crystal conducts best. That polarisation's ε₁ first rises through zero at 1.90 eV, but with an ε₂ of 3.6 that is too damped to count as a plasmon. With such a loss a zero counts only if its width is under a fifth of its energy, and this one's width is 0.88 eV. The lowest zero that is sharp, or has little loss, is the plasmon at 13.17 eV.", "Up to 8 eV, the mean ε₂ of the transitions between bands has local peaks of 13 at 3.4 eV and 9.2 at 5.1 eV. For light polarised across c, the ε₂ of the transitions between bands is already over 1 at 0.3 eV, the lowest energy that is looked at, so no onset is given. A clear window, in which it stays under 1 just above the plasmon, is looked for only where the plasmon lies under 5 eV.", "Between 0.5 and 5 eV, a small sphere of it in water absorbs with its most prominent peak at 1.66 eV, where its cross-section for each volume is 30 μm² per μm³ and ε is −2.6 + 4.3i for the polarisation that absorbs most. By 5 eV that cross-section has risen further, to 44. The sphere's plasmon needs ε₁ near −3.5 and a small ε₂.", "From 3.45 eV to 4.70 eV, ε₁ is negative for one polarisation and positive for another, and that is the widest of several such stretches. But to count as hyperbolic it has to be larger in size than ε₂ in both, and no such range is 0.05 eV wide. Within that stretch it comes nearest at 4.32 eV, where ε is 4.6 + 7.7i across c and −3.0 + 7.7i along c."]}, "run_times": {"this_property": ["r²SCAN+rVV10 single point with independent-particle optics (14 atoms, 196 k-points, 218 bands, k·p interpolation between the k-points): 27 s on 16 vCPUs (AMD EPYC)."]}}